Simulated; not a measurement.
{"formula": "Pb2ScTaO6", "space_group": "Fm-3m", "property": "Seebeck coefficient against doping and temperature", "of": {"carriers": "electrons"}, "method": {"name": "Boltzmann equation at a constant relaxation time, on r²SCAN's bands with spin–orbit coupling", "program": "The DFT code and BoltzTraP2 26.3.1", "known_error": "In our only tests with gaps over 1 eV in r²SCAN, on three oxides and TiCoSb, whose gaps reach 2.2 eV, it fell short of all 14 measured coefficients, typically by a third."}, "notes": ["BoltzTraP2 interpolated the bands from 110 k-points that symmetry leaves distinct, and misses further points near the edges by about 2 meV.", "Each mass is that of one parabolic band with as many electrons and the same conductivity or Seebeck coefficient.", "While one sign of carrier conducts, the coefficient depends on how the relaxation time changes with energy, and not on its length. The second set of values has scattering in proportion to the density of states, which in doped crystals missed measurements by more, nearly always falling short, and sometimes had the wrong sign.", "The highest power factor is sought among the dopings of 10¹⁷ to 10²¹ per cm³ that give the coefficient the carriers' own sign, and leave the Fermi level within 0.5 eV of the gap.", "Doping only moves the Fermi level in the static crystal's bands, which is crude at 10²¹ per cm³. Phonon drag and polarons are left out, and whether the crystal can be so doped or so heated isn't calculated.", "The remaining notes are on the crystal's structure and ground state.", "A real form can lie above another if it is made at high pressure or temperature. DFT can also misrank two forms, as r²SCAN puts rutile above anatase, and hcp Co above bcc.", "In a wide-gap oxide of Ti, V, Nb, Ta, Mo or W, the gap in r²SCAN is typically 0 to 15% below the measured edge of absorption, by our tests.", "With spin–orbit coupling a gap in r²SCAN is usually too narrow, so it needn't be nearer the real one than the gap without."], "values": {"net_doping_per_cm3": [1e+18, 1e+19, 1e+20, 1e+21], "seebeck_coefficient_microvolt_per_K": {"300 K": [-447, -254, -94, -25], "600 K": [-541, -344, -162, -53], "900 K": [-599, -401, -213, -81]}, "seebeck_coefficient_with_scattering_by_density_of_states_microvolt_per_K": {"300 K": [-394, -204, -59, -1], "600 K": [-484, -288, -112, -3], "900 K": [-536, -339, -152, -11]}, "conductivity_over_relaxation_time_1e18_per_ohm_m_s": {"300 K": [0.085, 0.84, 7.9, 55], "600 K": [0.079, 0.78, 7.4, 53], "900 K": [0.072, 0.72, 6.9, 51]}, "fermi_level_above_the_conduction_band_bottom_eV": {"300 K": [-0.07, -0.01, 0.1, 0.41], "600 K": [-0.2, -0.07, 0.08, 0.39], "900 K": [-0.35, -0.17, 0.03, 0.37]}, "conductivity_mass_in_electron_masses": {"300 K": [0.33, 0.34, 0.36, 0.51], "600 K": [0.36, 0.36, 0.38, 0.53], "900 K": [0.39, 0.39, 0.41, 0.56]}, "seebeck_mass_in_electron_masses": {"300 K": [0.7, 0.7, 0.72, 0.83], "600 K": [0.72, 0.72, 0.74, 0.89], "900 K": [0.75, 0.76, 0.77, 0.94]}, "highest_power_factor_over_relaxation_time_1e10_W_per_m_K2_s": {"300 K": 7.4, "600 K": 20, "900 K": 36}, "doping_at_that_power_factor_per_cm3": {"300 K": 5e+19, "600 K": 1e+20, "900 K": 3e+20}, "seebeck_coefficient_at_that_power_factor_microvolt_per_K": {"300 K": -132, "600 K": -137, "900 K": -134}, "gap_of_these_bands_eV": 2.66}, "structure": {"cell": {"a": 8.132}, "sites": [["Pb", "8c", 0.25, 0.25, 0.25], ["Sc", "4a", 0, 0, 0], ["Ta", "4b", 0.5, 0.5, 0.5], ["O", "24e", 0.2563, 0, 0]], "relaxed_in": "r²SCAN", "starting_structure": "a calculated one from the Materials Project"}, "ground_state": {"method": "r²SCAN", "program": "dft", "energy_above_hull_meV_per_atom": 37, "magnetic_order": "none"}, "notes_on_the_results": {"notes": ["The bands have a gap of 2.66 eV, against a gap of 3.07 eV without spin–orbit coupling.", "Within 0.3 eV of their bottom, the conduction bands have minima at X (3 valleys). Valleys with a barrier of under 15 meV between them count as one.", "The remaining notes are on the crystal's structure and ground state.", "Another structure of this formula, one from our own calculations in space group R3, lies 25 meV per atom below the crystal."]}, "run_times": {"this_property": ["r²SCAN+SOC single point with band energies (10 atoms, 4×4×4 k-mesh, bands at 20 k-points): 8 s on 4 vCPUs (AMD EPYC).", "r²SCAN+SOC single point with band energies, 2 runs (10 atoms, 4×4×4 k-mesh): 6 s (bands at 29 k-points) and 11 s (bands at 93 k-points) on 16 vCPUs (AMD EPYC).", "BoltzTraP2, band interpolation and Boltzmann transport (10 atoms, 10 bands, 110 irreducible k-points): 7 s on 4 vCPUs (AMD EPYC).", "BoltzTraP2, band interpolation and search for valleys (10 atoms, 10 bands, 110 irreducible k-points): 3 s on 4 vCPUs (AMD EPYC).", "Together these used 5.7 vCPU-minutes."]}}